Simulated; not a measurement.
{"formula": "ZrSn(PO4)2", "space_group": "C2/m", "property": "infrared spectrum", "method": {"name": "r²SCAN, from the harmonic vibrations at Γ and the Born charges", "program": "dft", "known_error": "In our tests of r²SCAN on 200 measured infrared and Raman lines of 41 crystals, half of the frequencies were within 1.6% and nine in ten within 7%, soft ones worst, but no intensity was compared with a measurement."}, "notes": ["By symmetry, the optical modes are 9Ag + 6Bg, seen in Raman spectra alone; and 7Au + 11Bu, seen in infrared spectra alone.", "Only a few kinds of bond are examined in naming a mode's motion, so it may also stretch others.", "The lines are at their harmonic, transverse frequencies, and a negative one is imaginary. Stability away from Γ wasn't calculated. Intensities are areas, averaged over directions and for a mole of the formula as it's written. A relative one has the largest as 100, and is null where symmetry forbids the line. Brackets give the direction of the field that is absorbed. Only the main shares of the kinetic energy are given.", "The values leave out spin–orbit coupling.", "The remaining notes are on the crystal's structure and ground state.", "The gap in r²SCAN is typically 20 to 30% too narrow, by our tests."], "caution": "Some of these results are doubtful; see the notes after them.", "values": {"infrared_active_lines": 18, "strongest_line_cm-1": null, "as_calculated_for_the_unstable_structure": {"strongest_line_cm-1": 916, "its_intensity_km_per_mol": 3373, "total_intensity_km_per_mol": 13422, "highest_polar_longitudinal_frequency_cm-1": 1177, "lines": [{"frequency_cm-1": -85, "symmetry": "Bu (⊥ b)", "relative_intensity": 21, "raman_active": false, "kinetic_energy": "Sn 52%, O 41%"}, {"frequency_cm-1": 20, "symmetry": "Au (∥ b)", "relative_intensity": 2, "raman_active": false, "kinetic_energy": "Sn 62%, O 24%"}, {"frequency_cm-1": 42, "symmetry": "Bu (⊥ b)", "relative_intensity": 12, "raman_active": false, "kinetic_energy": "Sn 62%, O 23%"}, {"frequency_cm-1": 89, "symmetry": "Au (∥ b)", "relative_intensity": 0, "raman_active": false, "kinetic_energy": "O 80%", "motion": "turns PO₄ groups"}, {"frequency_cm-1": 118, "symmetry": "Bu (⊥ b)", "relative_intensity": 0, "raman_active": false, "kinetic_energy": "O 72%, Sn 15%", "motion": "turns PO₄ groups"}, {"frequency_cm-1": 125, "symmetry": "Bg", "relative_intensity": null, "raman_active": true, "kinetic_energy": "O 100%", "motion": "turns PO₄ groups"}, {"frequency_cm-1": 130, "symmetry": "Ag", "relative_intensity": null, "raman_active": true, "kinetic_energy": "O 79%, P 21%"}, {"frequency_cm-1": 157, "symmetry": "Au (∥ b)", "relative_intensity": 2, "raman_active": false, "kinetic_energy": "O 93%", "motion": "turns PO₄ groups"}, {"frequency_cm-1": 179, "symmetry": "Bg", "relative_intensity": null, "raman_active": true, "kinetic_energy": "O 79%, P 21%", "motion": "shifts PO₄ groups"}, {"frequency_cm-1": 210, "symmetry": "Ag", "relative_intensity": null, "raman_active": true, "kinetic_energy": "O 73%, P 27%", "motion": "shifts PO₄ groups"}, {"frequency_cm-1": 234, "symmetry": "Bu (⊥ b)", "relative_intensity": 22, "raman_active": false, "kinetic_energy": "Zr 65%, O 25%"}, {"frequency_cm-1": 252, "symmetry": "Au (∥ b)", "relative_intensity": 23, "raman_active": false, "kinetic_energy": "O 54%, Zr 44%"}, {"frequency_cm-1": 258, "symmetry": "Bg", "relative_intensity": null, "raman_active": true, "kinetic_energy": "O 95%", "motion": "turns PO₄ groups"}, {"frequency_cm-1": 333, "symmetry": "Bu (⊥ b)", "relative_intensity": 25, "raman_active": false, "kinetic_energy": "Zr 60%, O 30%"}, {"frequency_cm-1": 345, "symmetry": "Ag", "relative_intensity": null, "raman_active": true, "kinetic_energy": "O 81%, P 19%"}, {"frequency_cm-1": 382, "symmetry": "Bu (⊥ b)", "relative_intensity": 5, "raman_active": false, "kinetic_energy": "O 97%", "motion": "bends PO₄ groups"}, {"frequency_cm-1": 404, "symmetry": "Au (∥ b)", "relative_intensity": 3, "raman_active": false, "kinetic_energy": "O 98%", "motion": "bends PO₄ groups"}, {"frequency_cm-1": 406, "symmetry": "Ag", "relative_intensity": null, "raman_active": true, "kinetic_energy": "O 100%", "motion": "bends PO₄ groups"}, {"frequency_cm-1": 448, "symmetry": "Bg", "relative_intensity": null, "raman_active": true, "kinetic_energy": "O 100%", "motion": "bends PO₄ groups"}, {"frequency_cm-1": 515, "symmetry": "Bu (⊥ b)", "relative_intensity": 8, "raman_active": false, "kinetic_energy": "O 68%, P 30%", "motion": "bends PO₄ groups"}, {"frequency_cm-1": 535, "symmetry": "Ag", "relative_intensity": null, "raman_active": true, "kinetic_energy": "O 69%, P 31%", "motion": "bends PO₄ groups"}, {"frequency_cm-1": 555, "symmetry": "Au (∥ b)", "relative_intensity": 3, "raman_active": false, "kinetic_energy": "O 58%, P 37%", "motion": "bends PO₄ groups"}, {"frequency_cm-1": 558, "symmetry": "Bg", "relative_intensity": null, "raman_active": true, "kinetic_energy": "O 62%, P 38%", "motion": "bends PO₄ groups"}, {"frequency_cm-1": 615, "symmetry": "Bu (⊥ b)", "relative_intensity": 10, "raman_active": false, "kinetic_energy": "O 63%, P 31%", "motion": "bends PO₄ groups"}, {"frequency_cm-1": 637, "symmetry": "Ag", "relative_intensity": null, "raman_active": true, "kinetic_energy": "O 76%, P 24%", "motion": "bends PO₄ groups"}, {"frequency_cm-1": 916, "symmetry": "Au (∥ b)", "relative_intensity": 100, "raman_active": false, "kinetic_energy": "O 60%, P 40%", "motion": "stretches P–O antisymmetrically"}, {"frequency_cm-1": 937, "symmetry": "Bu (⊥ b)", "relative_intensity": 59, "raman_active": false, "kinetic_energy": "O 70%, P 29%", "motion": "stretches P–O antisymmetrically"}, {"frequency_cm-1": 938, "symmetry": "Bg", "relative_intensity": null, "raman_active": true, "kinetic_energy": "O 63%, P 37%", "motion": "stretches P–O antisymmetrically"}, {"frequency_cm-1": 965, "symmetry": "Ag", "relative_intensity": null, "raman_active": true, "kinetic_energy": "O 73%, P 27%", "motion": "stretches P–O antisymmetrically"}, {"frequency_cm-1": 1008, "symmetry": "Bu (⊥ b)", "relative_intensity": 46, "raman_active": false, "kinetic_energy": "O 89%", "motion": "stretches P–O"}, {"frequency_cm-1": 1036, "symmetry": "Ag", "relative_intensity": null, "raman_active": true, "kinetic_energy": "O 91%", "motion": "stretches P–O"}, {"frequency_cm-1": 1091, "symmetry": "Bu (⊥ b)", "relative_intensity": 55, "raman_active": false, "kinetic_energy": "O 58%, P 42%", "motion": "stretches P–O antisymmetrically"}, {"frequency_cm-1": 1184, "symmetry": "Ag", "relative_intensity": null, "raman_active": true, "kinetic_energy": "O 57%, P 43%", "motion": "stretches P–O antisymmetrically"}]}}, "structure": {"cell": {"a": 8.357, "b": 5.371, "c": 7.499, "beta": 89.8}, "sites": [["Zr", "2a", 0, 0, 0], ["Sn", "2c", 0, 0, 0.5], ["P", "4i", 0.356, 0, 0.77], ["O", "4i", 0.2334, 0, 0.923], ["O", "4i", 0.2837, 0, 0.5866], ["O", "8j", 0.0373, 0.2647, 0.2038]], "relaxed_in": "r²SCAN", "starting_structure": "a calculated one from the Alexandria database"}, "ground_state": {"method": "r²SCAN", "program": "dft", "energy_above_hull_meV_per_atom": 59, "magnetic_order": "none"}, "notes_on_the_results": {"notes": ["No line or strength counts as a value, since the structure is unstable.", "The Born charges, as means over directions and each element's atoms, are 5.50 for Zr, 3.54 for Sn, 4.18 for P and −2.18 for O. A line's dipole needn't follow from the mean Born charges, since their principal values run from 2.57 to 4.40 for Sn and from −4.04 to −1.03 for O.", "An imaginary frequency means that in r²SCAN the crystal would distort along that vibration. Moving the atoms along the vibration at 85i cm⁻¹ would lower the space group to Cm."]}, "run_times": {"this_property": ["r²SCAN DFPT Γ-point phonons, permittivity and Born charges with their ground state (12 atoms, 48 k-points, further k-points of its own for the field's response): 34 s on 16 vCPUs (Intel Xeon)."]}}